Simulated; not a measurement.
{"formula": "SrTiO3", "space_group": "Pm-3m", "property": "the elastic constants, and the bulk, shear and Young's moduli", "method": {"name": "small strains, starting from the crystal as relaxed in r²SCAN", "program": "our DFT code", "run_in": "r²SCAN", "as_run": ["Our DFT code strained the relaxed crystal, in r²SCAN."], "in_general": "The cell is strained slightly along each independent direction, its atoms are relaxed, and the elastic constants are read from the stresses, in the ground state's own method and magnetic order. The moduli are Hill's means for a dense polycrystal at 0 K. They say how a perfect crystal gives at first, and nothing of when it yields or breaks. Our DFT code, VASP or ABINIT gives the forces and stresses, and our own scripts fit the constants to them. Outside our DFT code they also relax the atoms, and they correct VASP's stress for its cutoff."}, "notes": ["Our DFT code strained the relaxed crystal, in r²SCAN."], "structure": {"cell": {"a": 3.907}, "sites": [["Sr", "1a", 0, 0, 0], ["Ti", "1b", 0.5, 0.5, 0.5], ["O", "3c", 0, 0.5, 0.5]], "relaxed_in": "r²SCAN", "starting_structure": "a measured one from the Crystallography Open Database"}, "values": {"bulk_modulus_in_GPa": 190, "shear_modulus_in_GPa": 122, "Young's_modulus_in_GPa": 302}, "notes_on_the_results": {"notes": ["Elastic constants in GPa (atoms relaxed under strains of about 1%): C₁₁ = 353, C₁₂ = 108, C₄₄ = 122.", "A polycrystal, by Hill's mean: bulk modulus 190 GPa, shear modulus 122 GPa, Young's modulus 302 GPa, Poisson's ratio 0.23."]}, "run_times": {"this_calculation": ["Our DFT code, r²SCAN relaxation in a fixed cell for the elastic constants, 2 runs (5 atoms, 500 k-points, 1 step): 8 to 9 s each on 4 vCPUs (Intel Xeon)."]}}